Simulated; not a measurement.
{"formula": "Y2Cu2Au", "space_group": "C2/m", "property": "plasma frequency and Fermi velocity", "method": {"name": "r²SCAN", "program": "The DFT code and BoltzTraP2 26.3.1", "known_error": "In our tests on 28 metals, its plasma frequencies missed the measured ones by 13% in the median and were mostly too high, most of all in the magnets Fe and FeSn, at 1.7 and 2.6 times the measured."}, "notes": ["BoltzTraP2 interpolated the bands from 2130 irreducible k-points. The sums over the Fermi surface are at 300 K, without spin–orbit coupling. The plasma frequency is Drude's, unscreened. All electrons are taken to have one mean free path λ, which isn't calculated. Correlations that make electrons heavier are left out."], "values": {"plasma_frequency_eV": 3.62, "rms_fermi_velocity_1e5_m_per_s": 4.15, "resistivity_times_mean_free_path_1e-16_ohm_m2": 16.9, "lowest_plasma_frequency_eV": 2.62, "highest_plasma_frequency_eV": 4.58, "resistivity_times_mean_free_path_along_best_axis_1e-16_ohm_m2": 10.9, "resistivity_times_mean_free_path_along_worst_axis_1e-16_ohm_m2": 29.4}, "structure": {"cell": {"a": 10.338, "b": 4.082, "c": 10.698, "beta": 114.05}, "sites": [["Y", "4i", 0.0132, 0, 0.3396], ["Y", "4i", 0.19, 0, 0.1106], ["Cu", "4i", 0.3687, 0, 0.446], ["Cu", "4i", 0.4751, 0, 0.1061], ["Au", "4i", 0.283, 0, 0.6699]], "relaxed_in": "r²SCAN", "starting_structure": "a calculated one from the Alexandria database"}, "ground_state": {"method": "r²SCAN", "program": "dft", "energy_above_hull_meV_per_atom": 78, "magnetic_order": "none"}, "notes_on_the_results": {"notes": ["The plasma frequency is 4.58 eV along b, 3.41 at 2° from c and 2.62 at 2° from the normal to the bc plane, with a root mean square of 3.62. On their own k-mesh, these sums have 0.60 states per eV and atom at the Fermi level.", "The resistivity times λ is 10.9 × 10⁻¹⁶ Ω m² along b, 19.2 at 3° from c and 29.4 at 3° from the normal to the bc plane, with a harmonic mean of 16.9."]}, "run_times": {"this_property": ["r²SCAN single point with band energies, 9 runs (10 atoms, 240 k-points): from 12 s (bands at 111 k-points) to 43 s (bands at 710 k-points) on 16 vCPUs, summing to 3.7 min.", "BoltzTraP2, band interpolation and Boltzmann transport, 4 runs (10 atoms, 9 bands): from 5 s (111 irreducible k-points) to 21 s (2,130 irreducible k-points) on 4 vCPUs (Intel Xeon), summing to 38 s.", "Together these used 62 vCPU-minutes."]}}